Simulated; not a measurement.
{"formula": "Hf3TiSb2P2", "space_group": "P3m1", "property": "Mössbauer parameters", "of": {"nucleus": "121Sb"}, "method": {"name": "r²SCAN", "program": "dft", "known_error": "In our tests its isomer shifts missed 16 measured ones by 0.5 mm/s on average, and its quadrupole couplings missed 83 measured ones of various elements, three of them Sb's, by 10% in the median."}, "notes": ["The parameters are for atoms at rest. Velocities are for the γ ray of 37.13 keV. The coupling is eQVzz, for the ground level's tabulated quadrupole moment Q of −543 mb (Stone, IAEA, INDC(NDS)-0833, 2021). A site's number counts its element's sites in the structure's order.", "The isomer shift is against InSb, from the density at the nucleus by a straight line that is fitted to the measured shifts of 16 sites. In our tests that line put InSb itself at +0.47 mm/s, and not at zero. How well it ranks similar crystals hasn't been tested.", "Spin–orbit coupling is left out, which can move the gradients at and beside Hf and Sb. In our tests it moved some heavy elements' by next to nothing, and Bi's in Bi₂Se₃ by over half."], "values": {"sites": {"Sb1": {"isomer_shift_mm_per_s": 1.23, "quadrupole_coupling_mm_per_s": 2.36, "Vzz_1e21_V_per_m2": -5.37, "asymmetry": 0, "Vzz_axis": "along c"}, "Sb2": {"isomer_shift_mm_per_s": 1.59, "quadrupole_coupling_mm_per_s": 1.34, "Vzz_1e21_V_per_m2": -3.05, "asymmetry": 0, "Vzz_axis": "along c"}}, "mean_isomer_shift_mm_per_s": 1.41}, "structure": {"cell": {"a": 3.767, "c": 12.967}, "sites": [["Hf", "1a", 0, 0, 0], ["Hf", "1a", 0, 0, 0.3005], ["Hf", "1b", "1/3", "2/3", 0.5106], ["Ti", "1b", "1/3", "2/3", 0.8018], ["Sb", "1a", 0, 0, 0.6619], ["Sb", "1b", "1/3", "2/3", 0.1505], ["P", "1c", "2/3", "1/3", 0.4055], ["P", "1c", "2/3", "1/3", 0.8944]], "relaxed_in": "r²SCAN", "starting_structure": "a calculated one from the Open Quantum Materials Database"}, "ground_state": {"method": "r²SCAN", "program": "dft", "energy_above_hull_meV_per_atom": 3, "magnetic_order": "none"}, "notes_on_the_results": {"notes": ["By Löwdin's projections, Sb1's valence shell holds 1.56 s and 3.72 p electrons, of which the p orbital along the axis of Vzz holds 1.29 electrons, and the two across it 1.22 each on average; Sb2's valence shell holds 1.49 s and 3.70 p electrons, of which the p orbital along the axis of Vzz holds 1.28 electrons, and the two across it 1.21 each on average. These counts move charge from anions to cations, so they compare only between sites with like neighbours, and to about 0.03 electron. In our tests an imbalance of under 0.2 electron followed the gradient poorly. In a few test crystals an s electron was worth about −19 mm/s of shift, and a p electron +1."]}, "run_times": {"this_property": ["r²SCAN single point with electric field gradients, 2 runs (8 atoms): 13 s (1,445 k-points) and 26 s (3,388 k-points) on 16 vCPUs (AMD EPYC).", "r²SCAN single point (8 atoms, 676 k-points): 43 s on 4 vCPUs (AMD EPYC).", "Together these used 13 vCPU-minutes."]}}